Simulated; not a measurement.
{"formula": "Y2RhPdGa4", "space_group": "Amm2", "property": "optical response and colour of a metal", "method": {"name": "r²SCAN", "program": "dft", "known_error": "In our tests on 21 metals, its reflectance near 633 nm missed the measured one by 4 percentage points in the median, but by 19 to 28 in copper, TiN and AuAl₂, and in an earlier test by 38 in VN."}, "notes": ["The spectrum is that of independent particles, without local fields or spin–orbit coupling. The free electrons' damping isn't calculated, but taken as 0.1 eV. The transitions between bands are smeared by 0.1 eV, and their lifetimes, which would smooth peaks and dips, are left out.", "A reflectance is a flat surface's at normal incidence, and the colour is that of its mirror reflection in daylight. They and ε are means over polarisations. The film is free-standing and has that mean ε, and the sunlight is AM1.5G. The sphere is far smaller than the wavelength, and a value for a range is a mean over photon energy.", "The lowest plasmon is taken as the first energy at which ε₁ rises through zero with an ε₂ under 2, or under 5 if that zero is sharp. The strongest peak of energy loss can lie far higher. Over 8 eV ε₁ often grazes zero, so the plasmon can be many eV wide, and another zero could have counted. Its energy hasn't been tested against measurement."], "structure": {"cell": {"a": 6.615, "b": 4.35, "c": 10.122}, "sites": [["Y", "2a", 0, 0, 0], ["Y", "2b", 0.5, 0, 0.1676], ["Rh", "2a", 0, 0, 0.2861], ["Pd", "2b", 0.5, 0, 0.8798], ["Ga", "4c", 0.1936, 0, 0.7146], ["Ga", "4c", 0.3042, 0, 0.4504]], "relaxed_in": "r²SCAN", "starting_structure": "a calculated one from the Open Quantum Materials Database"}, "values": {"unscreened_plasma_energy_of_free_electrons_eV": 4.37, "least_unscreened_plasma_energy_over_polarisations_eV": 3.73, "polarisation_of_plasmon_and_onset": "along b", "lowest_plasmon_eV": 14.0, "interband_onset_eV": null, "reflectance_percent": {"450 nm": 46, "550 nm": 51, "633 nm": 54, "650 nm": 54}, "permittivity_at_633_nm": {"ε1": -2.5, "ε2": 17}, "interband_ε2": {"0.5 eV": 47, "0.75 eV": 30, "1 eV": 19, "1.25 eV": 21, "1.5 eV": 24, "2 eV": 17, "3 eV": 11, "5 eV": 10}, "plasmonic_quality_−ε1/ε2_at_633_nm": 0.14, "colour_CIELAB": {"L*": 77, "a*": 1, "b*": 6, "C*": 6}, "sunlight_absorbed_by_an_opaque_piece_percent": 43, "daylight_through_a_10_nm_film_percent": 30, "width_of_hyperbolic_range_eV": 0.0, "absorption_of_a_small_sphere_in_water_um2_per_um3": {"400 to 700 nm": 19, "700 to 1350 nm": 6.3}, "mean_interband_ε2_from_800_to_2500_nm": 26}, "ground_state": {"method": "r²SCAN", "program": "dft", "energy_above_hull_meV_per_atom": 14, "magnetic_order": "none"}, "notes_on_the_results": {"notes": ["The free electrons' plasma energy is 4.37 eV (3.7 along a, 5.0 along b and 4.3 along c). The plasmon is given for light polarised along b, where the crystal conducts best. That polarisation's ε₁ first rises through zero at 2.70 eV, but with an ε₂ of 8.6 that is too damped to count as a plasmon. The lowest zero that is sharp, or has little loss, is the plasmon at 14.00 eV.", "Up to 8 eV, the mean ε₂ of the transitions between bands has a local peak of 26 at 1.4 eV. For light polarised along b, the ε₂ of the transitions between bands is already over 1 at 0.3 eV, the lowest energy that is looked at, so no onset is given. A clear window, in which it stays under 1 just above the plasmon, is looked for only where the plasmon lies under 5 eV.", "At 633 nm, by axis, ε is −6.3 + 21i along a, −2.0 + 14i along b and 0.75 + 18i along c. Depending on the polarisation, it reflects 61% along a, 51% along b and 51% along c, a contrast of 10 points.", "The absorption of a small sphere of it in water has no strong, clear peak between 0.5 and 5 eV, but rises to 54 μm² per μm³ by 5 eV. The sphere's plasmon needs ε₁ near −3.5 and a small ε₂.", "From 2.71 eV to 4.92 eV, ε₁ is negative for one polarisation and positive for another, and that is the widest of several such stretches. But to count as hyperbolic it has to be larger in size than ε₂ in both, and no such range is 0.05 eV wide. Within that stretch it comes nearest at 3.13 eV, where ε is 3.1 + 11i along a, 2.7 + 7.6i along b and −4.3 + 12i along c."]}, "run_times": {"this_property": ["r²SCAN single point with independent-particle optics (8 atoms, 480 k-points, 240-point k-mesh for the optics, 119 bands, k·p interpolation between the k-points): 84 s on 4 vCPUs (AMD EPYC)."]}}